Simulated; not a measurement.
{"formula": "LiEuP4O12", "space_group": "C2/c", "property": "relaxed structure and formation energy", "method": {"name": "r²SCAN", "program": "dft", "known_error": "On oxides and halides in our tests, it missed measured formation enthalpies by 0.07 eV per atom and volumes by 1% on average. Its competing phases and elements may have used any of our builds. Put on one zero, their energies agreed within 0.13 meV per atom in nine of ten, but about one magnetic run in fifty ended in another state."}, "notes": ["A learned potential took the relaxation's first steps, and DFT finished it. No distortion of lower symmetry was looked for, except any that an order of spins or orbitals brings, so the crystal may be unstable against one.", "The hull is built from a list of measured and predicted phases of these elements, in the same method. Most of those were relaxed by a learned potential and then loosely by DFT, which in a few left the potential's cell as it was.", "A label such as P1 counts that element's sites, in the structure's order.", "The formation energy is relative to bcc Li, distorted bcc Eu (antiferromagnetic in r²SCAN), black P (measured enthalpies usually start from red P or else from white P, which lies higher) and O₂ molecules.", "Our list of phases has no other structure of this formula, so none was compared.", "r²SCAN puts Eu's filled 4f levels too high, which narrows the gap of a compound of divalent Eu or closes it, and its volume can be 5% too small. It also binds trivalent Eu too weakly, by about 0.6 eV for each Eu atom beyond its usual error, in our test against measurement.", "Beside the open 4f shell of trivalent Ce, Eu or Yb, the gap in r²SCAN usually opens at the 4f levels, and was 4 to 8 times too narrow in our tests on five oxides.", "r²SCAN can choose the wrong magnetic order, or give one to a crystal that really has none."], "caution": "Some of these results are doubtful; see the notes after them.", "values": {"formation_energy_eV_per_atom": -2.566, "energy_above_hull_meV_per_atom": 0, "cohesive_energy_eV_per_atom": 5.42, "band_gap_eV": 0.78, "gap_is_direct": true, "least_direct_gap_eV": 0.78, "density_g_per_cm3": 3.49, "volume_Å3_per_atom": 12.55, "magnetic_order": "ferromagnetic", "kind_of_order_is_decided_in_this_method": false, "net_moment_μB_per_formula_unit": 6.0, "dimensions_of_bonding": 3, "is_polar": false, "nearest_neighbours_Å": {"P–O": 1.49, "Li–O": 1.94, "Eu–O": 2.32}, "neighbours": {"Li": "6 O (2 at 1.94, 2 at 1.96 and 2 at 2.78 Å)", "Eu": "8 O at 2.32 to 2.58 Å [distorted EuO₈ triangular dodecahedron]", "P1 and P2": "4 O at 1.49 to 1.60 Å", "O1 and O2": "1 P at 1.49 to 1.50 Å, 1 Li at 1.94 to 1.96 Å and 1 Eu at 2.46 to 2.58 Å", "O3 and O4": "1 P at 1.49 Å and 1 Eu at 2.32 to 2.40 Å", "O5": "2 P at 1.59 and 1.60 Å (132° apart) and 1 Li at 2.78 Å", "O6": "2 P at 1.59 and 1.60 Å (134° apart)"}, "shortest_distances_of_other_pairs_Å": {"Li–P": 2.92, "Li–Eu": 3.5}, "lowest_mixture_of_other_formulas": [{"formula": "EuP3O9", "space_group": "C222_1", "share_of_atoms": 0.722, "formation_energy_eV_per_atom": -2.577, "structure_is_from": "the Materials Project"}, {"formula": "LiPO3", "space_group": "P2/c", "share_of_atoms": 0.278, "formation_energy_eV_per_atom": -2.458}], "energy_above_that_mixture_meV_per_atom": -22}, "structure": {"cell": {"a": 16.35, "b": 7.051, "c": 9.704, "beta": 126.11}, "sites": [["Li", "4e", 0, 0.2027, 0.25], ["Eu", "4e", 0, 0.6989, 0.25], ["P", "8f", 0.1376, 0.0586, 0.1614], ["P", "8f", 0.1478, 0.3414, 0.5958], ["O", "8f", 0.0646, 0.0067, 0.2009], ["O", "8f", 0.0732, 0.4046, 0.4159], ["O", "8f", 0.1138, 0.2226, 0.047], ["O", "8f", 0.1284, 0.3812, 0.7249], ["O", "8f", 0.1591, 0.1173, 0.5842], ["O", "8f", 0.2439, 0.0862, 0.3432]], "relaxed_in": "r²SCAN", "before_relaxation": {"source": "a calculated one from the Materials Project", "space_group": "C2/c", "cell": {"a": 16.664, "b": 7.189, "c": 9.889, "beta": 126.32}, "sites": [["Li", "4e", 0, 0.2024, 0.25], ["Eu", "4e", 0, 0.6996, 0.25], ["P", "8f", 0.1385, 0.0553, 0.1622], ["P", "8f", 0.1476, 0.3429, 0.5976], ["O", "8f", 0.0671, 0.0076, 0.2036], ["O", "8f", 0.074, 0.4044, 0.4186], ["O", "8f", 0.1142, 0.2149, 0.046], ["O", "8f", 0.1279, 0.3843, 0.7242], ["O", "8f", 0.1595, 0.1211, 0.5875], ["O", "8f", 0.2449, 0.085, 0.3416]]}}, "notes_on_the_results": {"notes": ["The lowest orders that were compared lie within 1 meV per magnetic atom of each other, so in this method the crystal would order only below about 10 K, if at all, unless other pairs of spins couple more strongly.", "Through its 6 O, Li shares edges with 2 Eu and 2 P, and corners with 4 P. Through its 8 O, Eu shares edges with 2 Li, and corners with 8 P. Through its 4 O, P1 shares corners with 2 Li, 2 Eu and 2 P (P–O–P 132 to 134°). Through its 4 O, P2 shares an edge with 1 Li, and corners with 2 Eu and 2 P (P–O–P 132 to 134°).", "The relaxed crystal is itself among the listed phases, one from the Materials Project, and the Materials Project or the COD lists a sample in its space group.", "Its Eu has a moment of about 6 μB, which marks it as trivalent, or nearly so. The real trivalent ion has no moment in its ground state, since its orbital moment, which is left out here, cancels its spin. r²SCAN also puts its one empty majority-spin 4f level at or just above the Fermi level, which closes any real gap or makes it far too narrow.", "The magnetic order is undecided, since the lowest states are too close to rank with confidence.", "The band gap is direct, at a point near k = (0, 0.35, 0). Both edges of the gap belong to the majority spin. The conduction bands are as low at the zone-boundary point k = (0.5, 0.5, 0), to within 0.01 eV. Here k is in the reciprocal axes of the conventional cell."]}, "run_times": {"relaxation_and_ground_state": ["The learned potential PET-OMat, first guess at the structure, which DFT may not use (36 atoms): 9 s on 4 vCPUs (Intel Xeon).", "r²SCAN single point, 16 runs (spin-polarised): from 13 s (36 atoms, 45 k-points, light settings) to 59 s (36 atoms, 96 k-points) on 16 vCPUs (AMD EPYC), summing to 8.0 min.", "r²SCAN relaxation (36 atoms, 45 k-points, spin-polarised, 8 steps): 39 s on 16 vCPUs (AMD EPYC).", "r²SCAN single point with band energies, 2 runs (36 atoms, 96 k-points, spin-polarised): 44 s (bands at 31 k-points) and 57 s (bands at 81 k-points) on 16 vCPUs (AMD EPYC).", "Together these used 2.8 vCPU-hours."]}}